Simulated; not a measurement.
{"formula": "In2Se3", "space_group": "Cc", "property": "point defect", "of": {"defect": "Se on In's site", "site": ["In", "4a", 0.0281, 0.2558, 0.5036]}, "method": {"name": "DD-RSH-CAM supercell at one k-point, with the atoms held where r²SCAN+rVV10 left them after a search in PBEsol, and corrected for its size", "program": "VASP 6.6.1, with our DFT code for the band gap and the permittivities, and pydefect 0.10.1 for the correction"}, "notes": ["Charges from +3 to −1 were calculated, in a supercell of 50 atoms whose images lie 11.6 Å apart. There, at one mean-value k-point, away from Γ, VASP relaxed 20 defect structures with PBEsol, and then, with r²SCAN+rVV10, the best at each charge that the defect held. A relaxation stops, often at its first step in the second functional, once it is predicted to gain under 4 meV more in the first or 8 meV in the second, and that gain is counted. One that runs out of steps may have up to 50 meV left. The size correction (after Kumagai and Oba) uses a static permittivity of 9.7 to 13.5 by axis. Of two sites it is on the one that is lowest at a charge of +3, by 0.71 eV in PBEsol. Its other charges were started only there, and on another site its levels may differ.", "Only the nearest neighbours are listed, so longer bonds may be left out."], "caution": "Some of these results are doubtful; see the notes after them.", "structure": {"cell": {"a": 7.093, "b": 12.275, "c": 7.077, "beta": 109.23}, "sites": [["In", "4a", 0, 0.0847, 0], ["In", "4a", 0.0281, 0.2558, 0.5036], ["Se", "4a", 0.1249, 0.4243, 0.3517], ["Se", "4a", 0.138, 0.2669, 0.8956], ["Se", "4a", 0.1781, 0.0801, 0.3912]], "relaxed_in": "r²SCAN+rVV10", "starting_structure": "a calculated one from the Alexandria database"}, "values": {"host_band_gap_eV": 1.81, "stable_charges": [3, 0, -1], "further_charges_may_be_stable": true, "transition_levels": [{"charges": "+3/0", "above_valence_band_eV": 0.54, "below_conduction_band_eV": 1.28}, {"charges": "0/-1", "above_valence_band_eV": 0.67, "below_conduction_band_eV": 1.14}]}, "ground_state": {"method": "r²SCAN+rVV10", "program": "our DFT code", "energy_above_hull_meV_per_atom": 9, "magnetic_order": "none"}, "repeats": [{"of": "the study of a defect in DD-RSH-CAM", "report": ["Our DFT code repeated one DD-RSH-CAM run for each charge that counts, on the structure that was picked from VASP's runs, with its own PAW files. Counting from the valence-band top, it has (+3/+1) at 0.51 eV; (+1/0) at 0.53 eV; (0/−1) at 0.68 eV, where VASP has (+3/0) at 0.54 eV; (0/−1) at 0.67 eV. VASP's values are in brackets. The gap, the step from the supercell's k-point to the true valence-band top and the permittivity weren't repeated. Our DFT code's orbitals weren't examined, so VASP's runs decide which states count."], "run_times": {"this_calculation": ["Our DFT code, DD-RSH-CAM single point, 6 runs (50 atoms, 1 k-point): from 6.8 min to 16 min (spin-polarised, charged cell) on 16 vCPUs (Intel Xeon), summing to 68 min.", "pydefect, finite-size charge corrections, 4 runs: 2 s each on 4 vCPUs (Intel Xeon), summing to 8 s.", "Our DFT code, r²SCAN+rVV10 single point with band energies (10 atoms, 4×4×4 k-mesh, bands at 26 k-points): 40 s on 4 vCPUs (Intel Xeon).", "Together these used 18 vCPU-hours."]}}], "notes_on_the_results": {"notes": ["VASP then ran DD-RSH-CAM on six of the defect's structures and on the perfect cell, with the atoms held. Those are the states that were stable in r²SCAN or might become so, and the hybrid hasn't tested any other charge. The valence-band top is the perfect cell's highest level, moved by r²SCAN's step from its k-point to the true top, and the gap of 1.8 eV is DD-RSH-CAM's by our DFT code. DD-RSH-CAM's share of exact exchange falls from 100% at short range to 14% at long range, which is the inverse of the crystal's electronic permittivity, and is half way between at 0.4 Å.", "As the Fermi level rises through the gap, the defect's charge goes from +3 to 0, then −1. (+3/0) lies 0.54 eV above the valence-band top and 1.28 eV below the conduction-band bottom. It takes more than one electron at once (negative U), and there the charge +2 lies 0.12 eV higher and +1 lies 0.04 eV higher. (0/−1) lies 0.67 eV above the valence-band top and 1.14 eV below the conduction-band bottom.", "Counting from the valence-band top, the study from r²SCAN+rVV10's energies, in HSE06's gap of 1.5 eV, has (+3/+1) at 0.08 eV; (+1/0) unsettled at 0.27 eV; (0/−1) at 0.67 eV. That puts (+3/+1) 1.40 eV and (0/−1) 0.81 eV below HSE06's conduction-band bottom. That study's energy at a charge of 0 isn't plain r²SCAN's, whose self-interaction tends to spread a carrier. The trapped hole's energy is taken from its orbital, as calculated in the same structure without that carrier.", "At a charge of +3, it has 2 Se at 2.39 Å, where In had 4 Se at 2.53 to 2.64 Å (of which 2 Se are now 3.23 to 3.37 Å away), and 3 Se atoms have moved 0.7 to 0.9 Å off their sites, and two Se have formed a bond of 2.41 Å. At a charge of 0, with one unpaired electron and 86% of the atoms' spin on two Se, it has 2 Se at 2.35 to 2.57 Å, where In had 4 Se at 2.53 to 2.64 Å (of which 2 Se are now 2.93 to 3.13 Å away), and lies 0.6 Å off the site. At a charge of −1, it has 2 Se at 2.35 to 2.57 Å, where In had 4 Se at 2.53 to 2.64 Å (of which 2 Se are now 2.87 to 3.57 Å away), and lies 0.9 Å off the site.", "At a charge of +3, DD-RSH-CAM leaves a force of 0.9 eV/Å, net of any in the perfect cell, on an atom, so that state might gain up to some tenths of an eV by relaxing. With self-interaction taken out, the study in r²SCAN traps a hole 0.67 eV from the valence-band top, at a charge of 0. Methods can differ by half an eV or more on such a carrier, even on one structure.", "The remaining notes are on the crystal's structure and ground state.", "The crystal lies 9 meV per atom above another structure of this formula, one built by analogy with a form of In₂S₃, in space group I4_1/amd.", "At its size, the gap in r²SCAN+rVV10 is typically 20 to 40% too narrow, by our tests, and can be under half the real one."], "on_the_method": {"known_error": "This sort of defect wasn't checked systematically, but donors' levels deeper than 0.1 eV were 0.4 eV from measured ones on average, and anion vacancies' 0.2 eV."}}, "run_times": {"this_property": ["Our DFT code, r²SCAN DFPT permittivity and Born charges with their ground state (10 atoms, 100 k-points, further k-points of its own for the field's response): 90 s on 16 vCPUs (AMD EPYC).", "Our DFT code, RPA@r²SCAN dielectric matrix at one q-point with its ground state (10 atoms, 3 k-points, 1,214 empty bands, 150 eV screening cutoff): 64 s on 16 vCPUs (Intel Xeon).", "Our DFT code, DD-RSH-CAM single point (10 atoms, 4×4×4 k-mesh): 4.2 min on 16 vCPUs (Intel Xeon).", "Our DFT code, r²SCAN single point, 2 runs (10 atoms): 14 s (36 k-points) and 36 s (135 k-points) on 4 vCPUs (AMD EPYC).", "Our DFT code, r²SCAN single point with band energies, 2 runs (10 atoms, 36 k-points): 15 s (bands at 5 k-points) and 38 s (bands at 64 k-points) on 4 vCPUs (AMD EPYC).", "Our DFT code, HSE06 single point (10 atoms, 4×4×4 k-mesh): 2.8 min on 16 vCPUs (AMD EPYC).", "Our DFT code, r²SCAN single point with band energies (10 atoms, 4×4×4 k-mesh, bands at 4 k-points): 24 s on 4 vCPUs (AMD EPYC).", "Our DFT code, r²SCAN DFPT Γ-point phonons, permittivity and Born charges with their ground state (10 atoms, 100 k-points, further k-points of its own for the field's response): 2.2 min on 16 vCPUs (AMD EPYC).", "pydefect, finite-size charge corrections, 28 runs: 1 to 3 s each on 4 vCPUs, summing to 59 s.", "Its runs, timed or not, include those on the perfect crystal, and the semilocal search for the defect's structures."]}}